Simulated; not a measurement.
{"formula": "Sr2Ga3Ge", "space_group": "Pmm2", "property": "Bader charges", "method": {"name": "r²SCAN, with Bader's analysis of the density", "program": "our DFT code", "known_error": "In our tests on over 100 crystals, our DFT code's and VASP's mean charges of an element differed by 0.01 e in the median, and by about 0.3 e at most, in perchlorates, where our DFT code's match a calculation with all the electrons."}, "notes": ["Sites are numbered by element in the order of the structure's list, and are given only where an element's atoms differ by 0.05 e or more.", "A Bader charge is not an oxidation state: in a salt it's usually smaller, and in an alloy it also counts how the atoms share the space.", "Our own script averages the atoms' charges, and gives any maximum of the density on a bond between two like atoms of a non-metal or metalloid to those atoms.", "Electrons between the atoms, as in an electride, count as an atom's unless the density has a maximum there."], "structure": {"cell": {"a": 4.294, "b": 4.747, "c": 7.415}, "sites": [["Sr", "1a", 0, 0, 0], ["Sr", "1c", 0.5, 0, 0.4953], ["Ga", "1b", 0, 0.5, 0.3364], ["Ga", "1b", 0, 0.5, 0.6683], ["Ga", "1d", 0.5, 0.5, 0.8256], ["Ge", "1d", 0.5, 0.5, 0.1612]], "relaxed_in": "r²SCAN", "starting_structure": "a calculated one from the Alexandria database"}, "values": {"mean_charges_e": {"Sr": 1.37, "Ga": -0.57, "Ge": -1.05}, "charges_of_unlike_sites_e": {"Ga1": -0.49, "Ga2": -0.65, "Ga3": -0.56}, "mean_basin_volumes_Å3": {"Sr": 20.6, "Ga": 26.5, "Ge": 30.6}}, "ground_state": {"method": "r²SCAN", "program": "our DFT code", "energy_above_hull_meV_per_atom": 5, "magnetic_order": "none"}, "notes_on_the_results": {"notes": ["The remaining notes are on the crystal's structure and ground state.", "The crystal lies 5 meV per atom above another structure of this formula, one from OQMD in space group Fmmm."]}, "run_times": {"this_property": ["Our DFT code, r²SCAN single point with Bader charges (6 atoms, 576 k-points): 25 s on 4 vCPUs (AMD EPYC)."]}}